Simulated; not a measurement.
{"formula": "Pb2GeF8", "space_group": "C2/m", "property": "relaxed structure and formation energy", "method": {"name": "r²SCAN", "program": "dft", "known_error": "On oxides and halides in our tests, it missed measured formation enthalpies by 0.07 eV per atom and volumes by 1% on average. Its competing phases and elements may have used any of our builds. Put on one zero, their energies agreed within 0.13 meV per atom in nine of ten, but about one magnetic run in fifty ended in another state."}, "notes": ["A learned potential took the relaxation's first steps, and DFT finished it. No distortion of lower symmetry was looked for, except any that an order of spins or orbitals brings, so the crystal may be unstable against one.", "The values with spin–orbit coupling rest on a further run, with no atom moved. All the others leave it out. In our tests on four compounds of Pb, formation energies lay 0.12 eV per atom below measured enthalpies on average without the coupling, and 0.03 below with it.", "The hull is built from a list of measured and predicted phases of these elements, in the same method. Most of those were relaxed by a learned potential and then loosely by DFT, which in a few left the potential's cell as it was.", "Without spin–orbit coupling, which lowers free atoms of Tl, Pb, Bi and Po, the cohesive energy is too high.", "A label such as F1 counts that element's sites, in the structure's order.", "The formation energy is relative to fcc Pb, diamond Ge and F₂ molecules.", "Our list of phases has no other structure of this formula, so none was compared.", "Without spin–orbit coupling, the gap in r²SCAN of a halide of Tl or Pb is typically about 10% too narrow.", "With spin–orbit coupling a gap in r²SCAN is usually too narrow, so it needn't be nearer the real one than the gap without."], "caution": "Some of these results are doubtful; see the notes after them.", "values": {"formation_energy_eV_per_atom": -2.643, "energy_above_hull_meV_per_atom": 8, "cohesive_energy_eV_per_atom": 4.15, "band_gap_eV": 5.17, "gap_is_direct": false, "least_direct_gap_eV": 5.34, "density_g_per_cm3": 6.19, "volume_Å3_per_atom": 15.59, "magnetic_order": "none", "formation_energy_with_spin_orbit_eV_per_atom": -2.573, "band_gap_with_spin_orbit_eV": 4.85, "least_direct_gap_with_spin_orbit_eV": 4.97, "dimensions_of_bonding": 3, "is_polar": false, "nearest_neighbours_Å": {"Ge–F": 1.77, "Pb–F": 2.35}, "neighbours": {"Pb": "8 F at 2.35 to 2.87 Å", "Ge": "6 F (2 at 1.77 and 4 at 1.83 Å) [GeF₆ octahedron]", "F1": "1 Ge at 1.77 Å and 1 Pb at 2.59 Å (Ge–F–Pb 159°)", "F2": "3 Pb (1 at 2.35, 1 at 2.40 and 1 at 2.58 Å)", "F3": "1 Ge at 1.83 Å and 2 Pb at 2.52 and 2.87 Å"}, "shortest_distances_of_other_pairs_Å": {"Pb–Pb": 3.79, "Pb–Ge": 3.86}, "lowest_mixture_of_other_formulas": [{"formula": "PbGeF6", "space_group": "R-3", "share_of_atoms": 0.727, "formation_energy_eV_per_atom": -2.686, "structure_is_by_analogy": true}, {"formula": "PbF2", "space_group": "Fm-3m", "share_of_atoms": 0.273, "formation_energy_eV_per_atom": -2.557, "structure_is_from": "the Materials Project"}], "energy_above_that_mixture_meV_per_atom": 8}, "structure": {"cell": {"a": 10.202, "b": 7.461, "c": 4.755, "beta": 108.64}, "sites": [["Pb", "4i", 0.3409, 0, 0.6582], ["Ge", "2a", 0, 0, 0], ["F", "4i", 0.1116, 0, 0.7818], ["F", "4i", 0.4164, 0, 0.1902], ["F", "8j", 0.109, 0.1717, 0.2361]], "relaxed_in": "r²SCAN", "before_relaxation": {"source": "a calculated one from the Alexandria database", "space_group": "C2/m", "cell": {"a": 10.299, "b": 7.587, "c": 4.83, "beta": 108.61}, "sites": [["Pb", "4i", 0.342, 0, 0.661], ["Ge", "2a", 0, 0, 0], ["F", "4i", 0.1122, 0, 0.7823], ["F", "4i", 0.415, 0, 0.1916], ["F", "8j", 0.1105, 0.1715, 0.2374]]}}, "notes_on_the_results": {"notes": ["In a separate calculation of its elastic constants at 0 K, a strain lowered the structure's energy, so it came out mechanically unstable. These values are for it undistorted.", "Through its 8 F, Pb shares edges with 4 Pb and 1 Ge, and corners with 2 Pb and 3 Ge. Through its 6 F, Ge shares edges with 2 Pb, and corners with 6 Pb.", "The relaxed crystal is itself among the listed phases, one from Alexandria.", "No moments survive from a start with parallel spins.", "The band gap is indirect, from a point near k = (1, 0.34, −0.5) to a point near k = (0, 0.61, 0). The least direct gap lies at a point near k = (0, 0.58, 0). Here k is in the reciprocal axes of the conventional cell."]}, "run_times": {"relaxation_and_ground_state": ["The learned potential PET-MAD, first guess at the structure, which DFT may not use (11 atoms): 12 s on 4 vCPUs (AMD EPYC).", "r²SCAN single point, 2 runs (11 atoms): 8 s (32 k-points) and 16 s (60 k-points, spin-polarised) on 4 vCPUs (Intel Xeon).", "r²SCAN relaxation (11 atoms, 60 k-points, 8 steps): 19 s on 4 vCPUs (Intel Xeon).", "r²SCAN relaxation (11 atoms, 224 k-points, 2 steps): 11 s on 16 vCPUs (Intel Xeon).", "r²SCAN single point with band energies, 2 runs (11 atoms, 60 k-points): 11 s (bands at 26 k-points) and 19 s (bands at 91 k-points) on 4 vCPUs (Intel Xeon).", "r²SCAN+SOC single point with band energies, 2 runs (11 atoms, 32 k-points): 9 s (bands at 12 k-points) and 10 s (with a search for the band edges over many further k-points) on 16 vCPUs (Intel Xeon).", "Together these used 14 vCPU-minutes."]}}